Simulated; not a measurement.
{"formula": "Zn2SnO4", "space_group": "Cmmm", "property": "point defect", "of": {"defect": "Zn on Sn's site"}, "method": {"name": "HSE06 supercell at one k-point, with the atoms held where r²SCAN left them after a search in PBEsol, and corrected for its size", "program": "VASP 6.6.1, with our DFT code for the band gap and the permittivities, and pydefect 0.10.1 for the correction", "known_error": "This sort of defect wasn't checked systematically, but donors' levels deeper than 0.1 eV were 0.3 eV from measured ones on average, and anion vacancies' 0.5 eV; it binds localised holes less deeply than our study in r²SCAN, by up to 2 eV in the widest gaps."}, "notes": ["Charges from 0 to −2 were calculated, in a supercell of 63 atoms whose images lie 9.5 Å apart. There, at one mean-value k-point, away from Γ, VASP relaxed ten defect structures with PBEsol, and then, with r²SCAN, the best at each charge that the defect held. A relaxation stops, often at its first step in the second functional, once it is predicted to gain under 4 meV more in the first or 8 meV in the second, and that gain is counted. One that runs out of steps may have up to 50 meV left. The size correction (after Kumagai and Oba) uses a static permittivity of 9 to 41 by axis.", "VASP then ran HSE06 on four of the defect's structures and on the perfect cell, with the atoms held. Those are the states that were stable in r²SCAN or might become so, and the hybrid hasn't tested any other charge. The valence-band top is the perfect cell's highest level, moved by r²SCAN's step from its k-point to the true top, and the gap of 2.5 eV is HSE06's by our DFT code. These values leave out spin–orbit coupling, which hardly changes the ground state's gap.", "The remaining notes are on the crystal's structure and ground state.", "The gap of an oxide of Zn, Cd, In or tetravalent Sn in r²SCAN is often half the real one."], "caution": "Some of these results are doubtful; see the notes after them.", "values": {"stable_charges": null, "transition_levels": null}, "structure": {"cell": {"a": 5.701, "b": 8.912, "c": 3.222}, "sites": [["Zn", "4i", 0, 0.163, 0], ["Sn", "2c", 0.5, 0, 0.5], ["O", "4g", 0.2533, 0, 0], ["O", "4j", 0, 0.2759, 0.5]], "relaxed_in": "r²SCAN", "starting_structure": "a guess, made by putting other elements into another crystal's structure, and relaxing or resizing it with learned potentials"}, "ground_state": {"method": "r²SCAN", "program": "our DFT code", "energy_above_hull_meV_per_atom": 51, "magnetic_order": "none"}, "notes_on_the_results": {"notes": ["Its levels in HSE06 aren't settled, since not every run finished soundly.", "Counting from the valence-band top, the study from r²SCAN's energies, in the same gap, has (0/−1) unsettled at 1.23 eV; (−1/−2) at 1.57 eV. That study's energy at a charge of −1 isn't plain r²SCAN's, whose self-interaction tends to spread a carrier. The trapped hole's energy is taken from its orbital, as calculated in the same structure without that carrier.", "These further numbers aren't settled. By HSE06's own states, at 0, −1 and −2, (0/−1) lies 1.07 eV above the valence-band top, and (−1/−2) lies 1.05 eV below the conduction-band bottom.", "The remaining notes are on the crystal's structure and ground state.", "Another structure of this formula, one from the Materials Project in space group Imma, lies 32 meV per atom below the crystal."]}, "run_times": {"this_property": ["Our DFT code, r²SCAN single point (7 atoms, 120 k-points): 4 s on 4 vCPUs (AMD EPYC).", "Our DFT code, HSE06 single point with band energies (7 atoms, 225 k-points, bands at 3 k-points): 39 s on 16 vCPUs (AMD EPYC).", "Our DFT code, r²SCAN single point with band energies (7 atoms, 250 k-points, bands at 4 k-points): 6 s on 4 vCPUs (AMD EPYC).", "Our DFT code, r²SCAN DFPT Γ-point phonons, permittivity and Born charges with their ground state (7 atoms, 288 k-points, further k-points of its own for the field's response): 37 s on 16 vCPUs (AMD EPYC).", "pydefect, finite-size charge corrections, 15 runs: 2 to 8 s each on 4 vCPUs (AMD EPYC), summing to 54 s.", "Its runs, timed or not, include those on the perfect crystal, and the semilocal search for the defect's structures."]}}